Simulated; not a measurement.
{"formula": "Zr2Ga", "space_group": "I4/mcm", "property": "relaxed structure and ground state", "method": {"name": "MS2", "program": "VASP 6.6.1", "in_general": "The crystal is relaxed with density functional theory in VASP, a plane-wave PAW code, using MS2, a meta-GGA functional, with spin. DFT starts from a learned potential's guess (PET-MAD or PET-OMat) where that lies near the starting structure, and from the starting structure too where the guess goes far. A few collinear magnetic orders are tried wherever a moment survives, and the relaxation keeps the starting symmetry unless such an order lowers it. All this is at 0 K, for perfectly ordered crystals, without zero-point energy, spin–orbit coupling, a Hubbard U or long-range dispersion forces. VASP gives the energies, forces and stresses, and our own optimiser moves the atoms and the cell, with the stress corrected for the finite cutoff. In our tests, runs on one structure settled in states up to 0.17 eV per atom apart, and volumes were up to 8% too small."}, "values": {"volume_Å3_per_atom": 20.07, "density_g_per_cm3": 6.96, "formation_energy_eV_per_atom": -0.536, "band_gap_eV": 0.0, "magnetic_order": "none"}, "structure": {"cell": {"a": 6.676, "c": 5.404}, "sites": [["Zr", "8h", 0.1539, 0.6539, 0], ["Ga", "4a", 0, 0, 0.25]], "relaxed_in": "MS2", "starting_structure": "a measured one from the Crystallography Open Database", "before_relaxation": {"space_group": "I4/mcm", "cell": {"a": 6.708, "c": 5.437}, "sites": [["Zr", "8h", 0.1543, 0.6543, 0], ["Ga", "4a", 0, 0, 0.25]]}}, "measured": ["Measured at an unlisted temperature: a = 6.708 Å and c = 5.437 Å (Havinga et al., Journal of the Less-Common Metals 27, 169, 1972; COD 1524521). The relaxed volume is 1.6% smaller. In the measured cell, the relaxed fractional coordinates put every atom within 0.01 Å of its measured place."], "notes_on_the_results": {"notes": ["Relaxed Zr₂Ga: space group I4/mcm, 6 atoms in the primitive cell, 20.07 Å³ per atom, 6.96 g/cm³", "Neighbours: Zr has 4 Ga at 2.87 Å and 11 Zr (1 at 2.91 and 10 at 3.26 to 3.58 Å). Ga has 2 Ga at 2.70 Å and 8 Zr at 2.87 Å.", "Formation energy: −0.536 eV per atom, from hcp Zr (space group P6_3/mmc) and α-Ga (space group Cmce).", "Magnetism: no moments. No lower state came from starting with parallel spins.", "Band gap (MS2): none, so it is a metal. The density of states at the Fermi level, averaged over about 0.1 eV, is 0.95 per eV per atom."]}, "run_times": {"this_calculation": ["VASP, MS2 single point, 4 runs (6 atoms): from 2.6 min (45 k-points, spin-polarised, light settings) to 7.0 min (192 k-points, spin-polarised, light settings) on 4 vCPUs, summing to 16 min.", "The learned potential PET-OMat, finite-difference Hessian to precondition DFT's relaxation (6 atoms): 11 s on 4 vCPUs (AMD EPYC).", "VASP, MS2 relaxation (6 atoms, 192 k-points, 5 steps): 6.3 min on 16 vCPUs (AMD EPYC).", "VASP, MS2 single point with band energies (6 atoms, 360 k-points, bands at 94 k-points): 4.8 min on 16 vCPUs (AMD EPYC).", "Together these used 4.1 vCPU-hours."]}}